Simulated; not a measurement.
{"property": "binding of a point defect to a dislocation", "host": "GaN", "host_structure": "wurtzite", "dislocation": "threading screw (c-type) dislocation", "burgers_vector": "[0001], 5.18 Å long", "line": "[0001]", "form": "a bonding that the learned potential proposed", "defect": "Zn in place of Ga", "series": ["Substitutes for Ga, and its vacancy, at the threading screw (c-type) dislocation in GaN, by defect", "Zn in place of Ga at the dislocations of GaN, by dislocation"], "definition": "The defect's energy in the perfect crystal less that at its best place found at the core, each over the same cell without it, so that a positive value means attraction. The defect is defined by the atoms added and removed, and may take any shape. The main value has the Fermi level at the middle of each method's own gap, and on each side the charge that HSE06 makes stable there, among those found. The cores' own bands keep their filling.", "cell": "A periodic cell of 672 atoms, 10.4 Å long along the line, has two straight dislocations of opposite sign. Each lies 18 Å from the nearest other, and the cell was strained to cancel its mean stress, except along the line. One dislocation takes the defect.", "method": "Plane-wave PAW DFT in our DFT code, at 0 K, with no vibrations or spin–orbit coupling. Every run has a cutoff of 330 eV (the middle of its fade, and below the program's default for many elements) and Gaussian smearing of 0.01 eV. r²SCAN relaxed the structures, at its own lattice. The values in HSE06 and a dielectric-dependent r²SCAN hybrid (18.4% exact exchange, which is 1/ε∞ in r²SCAN) are single points on those. Each supercell's energy follows our DFT code's search for lower electronic states, magnetic ones included. The reference is a perfect supercell of 672 atoms with the same length along the line. Forces are under 0.02 eV/Å, at the k-point (¼, ¼, ¼). Charged cells have Kumagai and Oba's correction, with r²SCAN's static permittivity (a mean of 9.9), and the two cells are aligned by the potential at the atoms farthest from the cores. A charge counts only where our own test finds its carriers bound to the defect, and not spread through the cell or along a core. A carrier that only a hybrid's own relaxation would trap is missed.", "search": "At the core the learned potential PET-MAD made 62 relaxations, from unlike sites and from random leaps. At each charge of the main search another learned potential relaxed 42 starts. DFT relaxed 30 structures: the lowest of those and some sites picked for their strain or bonding, and at other charges its own lowest and some with a bond opened. The perfect crystal was searched likewise, with 8 in DFT.", "known_errors": "This kind of calculation missed its small check against measurements. In Si, r²SCAN binds neutral O 44% and neutral B 90% more strongly than measured, and neutral Au 53% more weakly, though measurements average over sites. A weaker check of sites, mostly against images of nitride alloys, passed with 9 of 10: in eight cases in GaN, AlN and diamond (four from one experiment) r²SCAN puts the solute on the observed side of the core, as its size alone would, and in GaN it picks the dislocation that gathers more Al, but not the one that gathers more Mg. Binding energies in other hosts, and the charge levels, are unchecked. In 15 repeats, a cell with 1.8 times the atoms changed r²SCAN's binding by 0.025 eV (3%) on average, and by up to 0.08 eV (20%) for a charged dopant in GaAs. In 5, a longer line changed it by 0.016 eV (1%) on average. In 29 random cases, two searches from different seeds, one twice as wide and neither with exchanges of atoms, gave main values within 0.05 eV in 25. For a vacancy and an interstitial in SiC they differed by 0.6 and 0.7 eV (19 and 66%). In 6 cases the energy at some charge differed by over 0.1 eV, so the other charges and the levels are less sure. On 67 bindings in 14 semiconductors, r²SCAN in VASP differed by 0.024 eV (2%) on average, and at most by 0.18 eV (43%), for Cu in InP. That leaves out five in which VASP ended in another spin state, and those in which it gave no value. In 58 tests of r²SCAN, PBEsol and RPBE on small cells, these settings gave forces within 0.5% of those at 600 eV with the default cores.", "charge": {"at_the_core": 1, "in_the_perfect_crystal": -1}, "binding_energy_eV": {"r²SCAN": 1.06, "HSE06": 1.17, "dielectric-dependent r²SCAN hybrid": 1.06}, "agreement": "All find attraction. They span 0.11 eV, or 10% of their mean size.", "by_charge": {"+3": {"r²SCAN at the core": "leaves holes in a band", "r²SCAN in the perfect crystal": "leaves holes in a band"}, "+2": {"r²SCAN at the core": "leaves holes in a band", "r²SCAN in the perfect crystal": "not calculated"}, "+1": {"r²SCAN at the core": "3 N at 1.87–2.22 Å, 0.0 μB", "r²SCAN in the perfect crystal": "4 N at 2.00–2.02 Å, 2.0 μB", "binding_eV": {"r²SCAN": 3.27, "HSE06": 4.14}}, "0": {"r²SCAN at the core": "3 N + 1 Ga at 1.94–2.35 Å, 1.0 μB", "r²SCAN in the perfect crystal": "4 N at 2.00–2.03 Å, 1.0 μB", "binding_eV": {"r²SCAN": 1.87, "HSE06": 2.25}}, "−1": {"r²SCAN at the core": "4 N at 2.00–2.30 Å, 0.0 μB", "r²SCAN in the perfect crystal": "4 N at 2.02 Å, 0.0 μB", "binding_eV": {"r²SCAN": 0.7, "HSE06": 0.71}}}, "charge_levels": {"about": "Transitions between the charges that count, in eV above the perfect crystal's valence edge, so with no shallow, hydrogen-like ones. HSE06 has only the charges that r²SCAN makes stable, or nearly so, in or near its gap, at the core or in the crystal. The core's are given only within the window in which the clean core stays neutral, as judged by the clean array's bands and by opening a bond to trap two carriers, with like trials of one.", "r²SCAN": {"crystal's_gap": 2.37, "in_the_perfect_crystal": {"0/−1": 0.17}, "window": [1.02, 2.25], "at_the_core": {"+1/−1": 1.37}, "binding_eV_with_the_Fermi_level_at_the_window's_ends": [1.39, 0.7]}, "HSE06": {"crystal's_gap": 3.21, "in_the_perfect_crystal": {"0/−1": 0.27}, "window": [1.36, 3.07], "at_the_core": {"+1/−1": 1.84}, "binding_eV_with_the_Fermi_level_at_the_window's_ends": [1.66, 0.71]}}, "by_place": {"about": "r²SCAN's binding at each unlike place that it relaxed, with the charge −1 there and in the perfect crystal.", "columns": ["x from the core's middle (Å)", "y", "the clean site's volume (% over the crystal's)", "nearest atoms", "binding (eV)"], "rows": [[1.8, 2.1, 2.4, "4 N at 2.00–2.30 Å", 0.7], [0.1, 3.0, 0.9, "4 N at 1.97–2.33 Å", 0.65], [2.0, 0.4, -2.9, "4 N at 1.96–2.27 Å", 0.5], [-1.5, 0.4, 7.6, "3 N + 1 Ga at 1.97–2.25 Å", 0.14], [0.3, -1.0, 9.0, "3 N + 1 Ga at 1.93–2.31 Å", 0.07], [-10.8, -8.9, 0.0, "4 N at 2.02 Å", -0.02, "between the dislocations"], [1.9, -3.5, -3.5, "4 N at 1.98–2.01 Å", -0.08]]}, "structures_in_r²SCAN": {"about": "Of the main states. Atoms are given in Å from the guest, with z along the line, and at the core y normal to {1-100}. The crystal's nearest neighbours are 1.95 Å apart. A Löwdin charge depends on its basis, and suits only a comparison of the two places.", "clean_core": {"period_ang": 5.18, "in_5.18_ang_of_line": {"rings_of_3_4_5_or_7_atoms": {"4": 2, "7": 12}, "atoms_without_their_four_usual_neighbours": {"Ga bonded to 1 Ga and 3 N": 2, "N bonded to 3 Ga and 1 N": 2}}, "shortest_and_longest_bonds_ang": {"Ga–N": [1.88, 2.18], "Ga–Ga": [2.25, 2.25], "N–N": [1.48, 1.48]}, "least_and_greatest_bond_angle_deg": [73, 135]}, "at_the_core": {"ang_from_the_core's_middle": 1.1, "clean_site's_Voronoi_volume_percent_over_the_crystal's": 9.0, "clean_site's_neighbours": {"Ga": 1, "N": 3}, "electron's_potential_energy_at_the_clean_site_over_the_far_atoms'_eV": 0.29, "nearest_atoms": "3 N at 1.87–2.22 Å", "ang_off_its_site": 0.25, "host_atoms_that_moved_over_0.3_bonds": 0, "Lowdin_charge_e": 1.46, "moment_added_to_the_cell_muB": 0.0, "charge_correction_eV": 0.05, "atoms": ["Zn 0.00 0.00 0.00", "N 0.00 -1.71 -0.75", "N 1.33 1.31 0.48", "N -0.50 0.55 -2.09", "Ga -1.85 1.51 0.58", "Ga 1.37 1.37 -1.53", "Ga -0.13 -1.43 2.50", "Ga 1.49 -2.52 0.15", "N -0.28 0.52 2.95", "Ga -0.21 -1.38 -2.68", "Ga -1.73 -2.44 -0.55", "Ga 2.96 0.34 0.86", "N -1.51 1.16 2.50", "N -1.62 -2.36 1.42", "N -1.72 1.21 -2.56", "N 3.05 -1.42 -0.14", "N -3.33 0.38 0.39", "N 1.50 -2.37 2.09"]}, "in_the_perfect_crystal": {"nearest_atoms": "4 N at 2.02 Å", "ang_off_its_site": 0.0, "host_atoms_that_moved_over_0.3_bonds": 0, "Lowdin_charge_e": 1.5, "moment_added_to_the_cell_muB": 0.0, "charge_correction_eV": 0.06, "atoms": ["Zn 0.00 0.00 0.00", "N 0.00 0.00 2.02", "N 0.00 1.91 -0.67", "N 1.65 -0.95 -0.67", "N -1.65 -0.95 -0.67", "Ga 0.00 1.82 2.59", "Ga 1.58 -0.91 2.59", "Ga -1.58 -0.91 2.59", "Ga 0.00 1.84 -2.58", "Ga 1.59 -0.92 -2.58", "Ga -1.59 -0.92 -2.58", "Ga 1.58 2.75 -0.01", "Ga -1.58 2.75 -0.01", "Ga 3.17 -0.01 -0.01", "Ga -3.17 -0.01 -0.01", "Ga 1.59 -2.74 -0.01", "Ga -1.59 -2.74 -0.01", "N 0.00 0.00 -3.24"]}}, "run_times": ["r²SCAN relaxation of the host alone in the dipole's cell, with a search for lower electronic states, in our DFT code (672 atoms): 733 s on 32 vCPUs (AMD EPYC).", "a search of a defect's sites and shapes, with the learned potential PET-MAD, 2 runs (672 atoms): 201 to 259 s each on 16 vCPUs (Intel Xeon).", "r²SCAN relaxation of the defect in the dipole's cell, with a search for lower electronic states, in our DFT code, 30 runs (672 atoms): 38 to 662 s each on one H100.", "relaxations with a learned potential, and not DFT, 9 runs (672 atoms): 5 to 14 s each on one shared H100.", "HSE06 single point of the defect in the dipole's cell, with a search for lower electronic states, in our DFT code, 3 runs (672 atoms): 83 to 88 s each on one H100.", "HSE06 single point of the host alone in the dipole's cell, with a search for lower electronic states, in our DFT code (672 atoms): 83 s on one H200.", "r²SCAN relaxation of carriers that the clean core traps, in the dipole's cell, with a search for lower electronic states, in our DFT code, 8 runs (672 atoms): 875 to 9,835 s each on 32 vCPUs (AMD EPYC, AMD EPYC 9755, Intel Xeon).", "HSE06 single point of carriers that the clean core traps, in the dipole's cell, with a search for lower electronic states, in our DFT code (672 atoms): 83 s on one H200.", "HSE06 single point of carriers that the clean core traps, in the dipole's cell, with a search for lower electronic states, in our DFT code, which lacked memory, which ended unfinished, 2 runs: 1,740 to 2,451 s each on 60 vCPUs (AMD EPYC).", "HSE06 single point of carriers that the clean core traps, in the dipole's cell, with a search for lower electronic states, in our DFT code, 2 runs (672 atoms): 4,085 to 4,305 s each on 32 vCPUs (Intel Xeon).", "dielectric-dependent r²SCAN hybrid single point of the defect in the dipole's cell, with a search for lower electronic states, in our DFT code (672 atoms): 107 s on one H100.", "dielectric-dependent r²SCAN hybrid single point of the host alone in the dipole's cell, with a search for lower electronic states, in our DFT code (672 atoms): 111 s on one H100.", "r²SCAN relaxation of the host alone in the perfect supercell, with a search for lower electronic states, in our DFT code (672 atoms): 531 s on 32 vCPUs (AMD EPYC).", "r²SCAN relaxation of the defect in the perfect supercell, with a search for lower electronic states, in our DFT code, 8 runs (672 atoms): 36 to 257 s each on one H100.", "HSE06 single point of the defect in the perfect supercell, with a search for lower electronic states, in our DFT code, 3 runs (672 atoms): 81 to 124 s each on one H100.", "HSE06 single point of the host alone in the perfect supercell, with a search for lower electronic states, in our DFT code (672 atoms): 81 s on one H100.", "dielectric-dependent r²SCAN hybrid single point of the defect in the perfect supercell, with a search for lower electronic states, in our DFT code (672 atoms): 106 s on one H100.", "dielectric-dependent r²SCAN hybrid single point of the host alone in the perfect supercell, with a search for lower electronic states, in our DFT code (672 atoms): 99 s on one H200."]}